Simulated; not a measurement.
{"formula": "Ag7Se", "space_group": "Fm-3m", "property": "plasma frequency and Fermi velocity", "method": {"name": "r²SCAN", "program": "The DFT code and BoltzTraP2 26.3.1", "known_error": "In our tests on 28 metals, its plasma frequencies missed the measured ones by 13% in the median and were mostly too high, most of all in the magnets Fe and FeSn, at 1.7 and 2.6 times the measured."}, "notes": ["BoltzTraP2 interpolated the bands from 56 irreducible k-points. The sums over the Fermi surface are at 300 K, without spin–orbit coupling. The plasma frequency is Drude's, unscreened. All electrons are taken to have one mean free path λ, which isn't calculated. Correlations that make electrons heavier are left out."], "structure": {"cell": {"a": 8.297}, "sites": [["Ag", "4a", 0, 0, 0], ["Ag", "24d", 0, 0.25, 0.25], ["Se", "4b", 0.5, 0.5, 0.5]], "relaxed_in": "r²SCAN", "starting_structure": "a calculated one from the Alexandria database"}, "values": {"plasma_frequency_eV": 5.04, "rms_fermi_velocity_1e5_m_per_s": 9.0, "resistivity_times_mean_free_path_1e-16_ohm_m2": 18.1}, "ground_state": {"method": "r²SCAN", "program": "dft", "energy_above_hull_meV_per_atom": 97, "magnetic_order": "none"}, "notes_on_the_results": {"notes": ["On their own k-mesh, these sums have 0.21 states per eV and atom at the Fermi level."]}, "run_times": {"this_property": ["r²SCAN single point with band energies, 2 runs (8 atoms, 7×7×7 k-mesh): 9 s (bands at 29 k-points) and 10 s (bands at 56 k-points) on 4 vCPUs (AMD EPYC).", "r²SCAN single point with band energies (8 atoms, 7×7×7 k-mesh, bands at 320 k-points): 11 s on 16 vCPUs (AMD EPYC).", "BoltzTraP2, band interpolation and Boltzmann transport, 2 runs (8 atoms, 3 bands): 8 s (56 irreducible k-points) and 9 s (29 irreducible k-points) on 4 vCPUs (Intel Xeon).", "Together these used 5.3 vCPU-minutes."]}}